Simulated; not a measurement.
{"formula": "La2YTe3", "space_group": "Immm", "property": "electric field gradients and quadrupole couplings", "method": {"name": "r²SCAN+rVV10", "program": "dft", "known_error": "In our tests on 74 crystals, 83 quadrupole couplings of various elements lay typically 10% from the measured ones, and within 25% four times in five, though small ones can be far off."}, "notes": ["The gradients are for atoms at rest. Vzz is the tensor's principal value of largest size. A coupling is the size of eQVzz/h, for the isotope's tabulated quadrupole moment Q (Stone, IAEA, INDC(NDS)-0833, 2021). A site's number counts its element's sites in the structure's order.", "Spin–orbit coupling is left out, which can move the gradients at and beside Te. In our tests it moved some heavy elements' by next to nothing, and Bi's in Bi₂Se₃ by over half."], "caution": "Some of these results are doubtful; see the notes after them.", "structure": {"cell": {"a": 4.46, "b": 6.366, "c": 13.567}, "sites": [["La", "4i", 0, 0, 0.3284], ["Y", "2a", 0, 0, 0], ["Te", "2d", 0.5, 0, 0.5], ["Te", "4j", 0.5, 0, 0.1563]], "relaxed_in": "r²SCAN+rVV10", "starting_structure": "a calculated one from the Alexandria database"}, "values": {"sites": {"La": {"Vzz_1e21_V_per_m2": -2.01, "asymmetry": 0.18, "Vzz_axis": "along b (towards a neighbouring Te)", "isotope": "139La", "quadrupole_coupling_size_MHz": 10.0, "highest_NQR_line_MHz": 2.14}, "Y": {"Vzz_1e21_V_per_m2": 2.93, "asymmetry": 0.02}, "Te1": {"Vzz_1e21_V_per_m2": 7.18, "asymmetry": 0.28}, "Te2": {"Vzz_1e21_V_per_m2": -3.12, "asymmetry": 0.29}}}, "ground_state": {"method": "r²SCAN+rVV10", "program": "dft", "energy_above_hull_meV_per_atom": 19, "magnetic_order": "none"}, "notes_on_the_results": {"notes": ["At Y, Te1 and Te2, a coarser mesh of k-points may change the gradient by up to a quarter, or by 0.04 × 10²¹ V/m² where it is small.", "The remaining notes are on the crystal's structure and ground state.", "Another structure of this formula, one from Alexandria in space group Fddd, lies 8 meV per atom below the crystal."]}, "run_times": {"this_property": ["r²SCAN+rVV10 single point with electric field gradients, 2 runs (6 atoms): 13 s (960 k-points) and 17 s (1,944 k-points) on 16 vCPUs (AMD EPYC)."]}}